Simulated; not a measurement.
{"formula": "PbSc2S4", "space_group": "Pnma", "property": "band gap under pressure", "method": {"name": "r²SCAN, from cells of slightly less and more volume with the shape and atoms relaxed, at 0 K", "program": "dft", "known_error": "In our tests of r²SCAN on nine mostly stiff crystals without moments, the gap's dE/d ln V was on average 1.0 eV from the measured one and its dE/dP 7 meV per GPa, though a soft crystal's error per GPa can be many times that."}, "notes": ["The slopes leave out spin–orbit coupling, which can change them.", "The remaining notes are on the crystal's structure and ground state.", "Without spin–orbit coupling, the gap in r²SCAN of a compound of Pb, Bi or Po can be far wider than the real one, as it is in PbTe and Bi₂Te₃.", "With spin–orbit coupling a gap in r²SCAN is usually too narrow, so it needn't be nearer the real one than the gap without."], "caution": "Some of these results are doubtful; see the notes after them.", "structure": {"cell": {"a": 11.753, "b": 3.768, "c": 13.714}, "sites": [["Pb", "4c", 0.2431, 0.25, 0.1705], ["Sc", "4c", 0.0572, 0.25, 0.3885], ["Sc", "4c", 0.083, 0.25, 0.9038], ["S", "4c", 0.0874, 0.25, 0.5725], ["S", "4c", 0.2975, 0.25, 0.8422], ["S", "4c", 0.3789, 0.25, 0.5294], ["S", "4c", 0.4664, 0.25, 0.2841]], "relaxed_in": "r²SCAN", "starting_structure": "a measured one from the Crystallography Open Database"}, "values": {"gap_slope_with_pressure_meV_per_GPa": null, "gap_slope_with_log_volume_eV": null, "least_direct_gap_slope_with_log_volume_eV": null, "hydrostatic_bulk_modulus_GPa": 72.8}, "ground_state": {"method": "r²SCAN", "program": "dft", "energy_above_hull_meV_per_atom": 0, "band_gap_eV": 1.91, "band_gap_with_spin_orbit_eV": 1.74, "magnetic_order": "none"}, "notes_on_the_results": {"notes": ["With 2% less and more volume (steps of 0.02 in ln V), and the shape and atoms relaxed, the pressure changes by +1.56 and −1.36 GPa, which is a bulk modulus of 72.8 GPa. Each 1% of volume changes a by 0.47%, b by 0.30% and c by 0.23%.", "The r²SCAN gap changes by −4 meV when squeezed and by −13 meV when stretched. Those make no single slope. The squeezed side alone gives a dE/d ln V of 0.22 eV and the stretched side −0.65, and neither counts as a result.", "The least direct gap changes by −29 meV when squeezed and by +19 meV when stretched. Those make no single slope. The squeezed side alone gives a dE/d ln V of 1.45 eV and the stretched side 0.94, and neither counts as a result."]}, "run_times": {"this_property": ["r²SCAN relaxation in a fixed cell, 8 runs (28 atoms, 64 k-points): from 17 s (1 step) to 53 s (6 steps) on 16 vCPUs (AMD EPYC), summing to 4.8 min.", "r²SCAN single point with band energies, 3 runs (28 atoms, 20 k-points): from 9 s (bands at 14 k-points) to 14 s (bands at 24 k-points) on 16 vCPUs (AMD EPYC), summing to 35 s.", "Together these used 86 vCPU-minutes."]}}